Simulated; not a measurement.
{"material": "amorphous Al₂Ti₂O₇ on monolayer WS₂", "family": "amorphous insulators on monolayer channels", "design": {"channel": "WS2", "host": "Ti", "guest": "Al", "share": 0.5, "nitrogen": 0}, "what": "band alignment of amorphous Al₂Ti₂O₇ and monolayer WS₂, as the mean of 16 stacks", "method": "A stack is periodic, with one perfect trigonal prismatic sheet of 12 formula units between the two faces of a film of the insulator. The film was melted and quenched alone by the learned potential PET-MAD, with every mass set to 25 u, and four hydrogens on each face, which extra anions balance (two H₂O in an oxide). Restraints kept it within 21 Å, the anions apart, and each hydrogen on an anion near its face. That potential, with D3's dispersion, laid the sheet on the film and set the stack's height. Then r²SCAN+rVV10 relaxed its atoms for up to about eight steps at Γ, and r²SCAN at one other k-point lined up the sheet and the film's middle by the potentials at their atoms. The insulator's edges are medians over 6 cells of the glass alone, which PET-MAD quenched and r²SCAN relaxed. They are from PBE0 with 1/ε∞ of exact exchange, in one snapshot of PET-MAD's zero-point and 300 K vibrations. The sheet is cut from the 2H crystal, as r²SCAN+rVV10 relaxes that. Its edges are the free sheet's in HSE06, each moved as spin–orbit coupling moves r²SCAN's. The code is our DFT code, but for the crystal, the spin–orbit shifts and the glass's ε∞, which are VASP's. The optical permittivity is from r²SCAN in VASP.", "check_against_measurements": {"summary": "This method failed its check, against 20 barriers for holes by photoemission on MoS₂ and WS₂ of one or more layers. A change of insulator was 1.31 eV off (root mean square), where 0.5 was allowed and predicting no change gives 1.28. The values were 1.0 eV off, and the worst, one each of TiO₂ and ZnO, 2.5 eV. Three changes of channel on silica were 0.95 eV off, against 0.57. Six conduction edges by internal photoemission were from 0.4 eV too low to 1.4 eV too high. These figures are from before hydrogen was tethered to the anions in the melt. The channel's gap, which the barrier for electrons subtracts, is unchecked, as are the density, the permittivity and the bonds.", "properties": {}}, "caveats": ["The barriers rest on the dipoles of the film's faces, which the potential and the assumed amount of hydrogen set, and the standard errors leave that out. The potential feels no long-range field, and nothing keeps a film unpolarised. So a stack's barriers are for the film's middle, between faces whose own can differ by 2 eV. An insulator that is grown on a sheet may meet it quite differently, and its screening of the sheet's gap isn't included.", "A stack has a gap if r²SCAN gives it over 0.3 eV at its one k-point. The others are averaged in, and the mean is unsound if they are the majority.", "By our own rule, a cell is partly crystallised if its cations' strongest Bragg peak is over half a perfect crystal's. Glassy ones have 0.15 to 0.4 of it, and some lie between.", "The hybrid's gaps of these glasses can miss those of real films by about 2 eV either way. Silica's is 9.9 eV against a measured 8.9 (Afanas'ev and Stesmans, 2000).", "The quick quench leaves defects in some films, such as molecules of water, or silicon with under four anions."], "against_photoemission": "This very pair wasn't compared. In the check's Al₂O₃ on monolayer WS₂, the barrier for holes is 0.32 eV above one group's measured value. This design may miss by another amount.", "percent_of_stacks_with_a_gap": 100.0, "channel_gap_ev": 2.09, "values": {"electron_barrier_ev": 0.71, "hole_barrier_ev": 2.771, "insulator_gap_ev": 5.57, "density_g_cm3": 3.139, "optical_permittivity": 3.646}, "standard_errors_of_sampling": {"electron_barrier_ev": 0.102, "hole_barrier_ev": 0.11, "insulator_gap_ev": 0.058, "density_g_cm3": 0.051, "optical_permittivity": 0.073}, "standard_deviation_between_stacks_ev": 0.37, "with_the_glass_edges_from": {"r2scan": {"electron_barrier_ev": -0.306, "hole_barrier_ev": 1.536}, "hse06": {"electron_barrier_ev": 0.232, "hole_barrier_ev": 2.28}, "dielectric_dependent_pbe0_at_rest": {"electron_barrier_ev": 0.712, "hole_barrier_ev": 2.83}}, "partly_crystallised_but_counted_with_the_rest": {"stacks": "0 of 16", "cells_of_the_glass": "0 of 6"}, "estimate_for_four_sheets": {"how": "No such stack was calculated. Four free sheets' edges are placed by the potentials at their outermost sheet's atoms, in the monolayer's line-up. They are from a 6×6 k-mesh, which can widen the gap by about 0.1 eV.", "electron_barrier_ev": 0.745, "hole_barrier_ev": 3.152, "channel_gap_ev": 1.674}, "definitions": "The barrier for holes is the channel's valence edge less the insulator's, and that for electrons is the insulator's conduction edge less the channel's. By our own rule, the glass's valence edge passes over one filled level for every 20 anions, which in oxides usually puts it 0.2 to 0.7 eV under the highest, and with nitrogen can put it further. Its conduction edge passes over up to as many empty levels that are spread over fewer than ten atoms.", "run_times": ["r²SCAN and HSE06 on the channel in our DFT code, 2 runs (3 to 12 atoms): 22 to 28 s each on 16 vCPUs (AMD EPYC, Intel Xeon).", "melt, quench and vibrations of the glass with PET-MAD, 6 runs (110 atoms): 818 to 1,363 s each on 4 vCPUs (Intel Xeon).", "r²SCAN relaxation of the glass in our DFT code, 6 runs (110 atoms): 114 to 442 s each on 16 vCPUs (AMD EPYC, Intel Xeon).", "levels of the glass in our DFT code, once with HSE06 and twice with dielectric-dependent PBE0, 6 runs (110 atoms): 258 to 387 s each on 16 vCPUs (AMD EPYC, Intel Xeon).", "melt and quench of the film with PET-MAD, 16 runs (133 atoms): 1,042 to 1,941 s each on 4 vCPUs (Intel Xeon).", "relaxation of the sheet on the film with PET-MAD and D3, 16 runs (169 atoms): 486 to 918 s each on 4 vCPUs (AMD EPYC).", "r²SCAN+rVV10 relaxation of the stack in our DFT code, 16 runs (169 atoms): 56 to 456 s each on 16 vCPUs (AMD EPYC, Intel Xeon)."]}